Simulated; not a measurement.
{"formula": "Sr2Pd4Zn5", "space_group": "Fmmm", "property": "electric field gradients and quadrupole couplings", "method": {"name": "r²SCAN", "program": "our DFT code", "known_error": "In our tests on 74 crystals, 83 quadrupole couplings of various elements lay typically 10% from the measured ones, and within 25% four times in five, though small ones can be far off."}, "notes": ["The gradients are for atoms at rest. Vzz is the tensor's principal value of largest size. A coupling is the size of eQVzz/h, for the isotope's tabulated quadrupole moment Q (Stone, IAEA, INDC(NDS)-0833, 2021). A site's number counts its element's sites in the structure's order.", "The gradient at Pd is what is left of large parts that cancel. In our repeats of gradients over 0.3 × 10²¹ V/m² that passed our other checks, our DFT code's and VASP's sizes differed by over a quarter at 3 of 36 sites of Pd and 12 of 55 of Pt."], "caution": "Some of these results are doubtful; see the notes after them.", "structure": {"cell": {"a": 5.514, "b": 9.791, "c": 15.89}, "sites": [["Sr", "8i", 0, 0, 0.3549], ["Pd", "16m", 0, 0.163, 0.1252], ["Zn", "4a", 0, 0, 0], ["Zn", "8e", 0.25, 0.25, 0], ["Zn", "8f", 0.25, 0.25, 0.25]], "relaxed_in": "r²SCAN", "starting_structure": "a calculated one from the Alexandria database"}, "values": {"sites": {"Sr": {"Vzz_1e21_V_per_m2": 8.68, "asymmetry": 0.02, "isotope": "87Sr", "quadrupole_coupling_size_MHz": 64.0, "highest_NQR_line_MHz": 10.7}, "Pd": {"Vzz_1e21_V_per_m2": -1.67, "asymmetry": 0.12, "isotope": "105Pd", "quadrupole_coupling_size_MHz": 26.6, "highest_NQR_line_MHz": 7.97}, "Zn1": {"Vzz_1e21_V_per_m2": 8.47, "asymmetry": 0.25, "Vzz_axis": "along a", "isotope": "67Zn", "quadrupole_coupling_size_MHz": 25.0, "highest_NQR_line_MHz": 7.4}, "Zn2": {"Vzz_1e21_V_per_m2": 7.77, "asymmetry": 0.13, "Vzz_axis": "at 89° to its shortest bond (to Pd)", "isotope": "67Zn", "quadrupole_coupling_size_MHz": 22.9, "highest_NQR_line_MHz": 6.86}, "Zn3": {"Vzz_1e21_V_per_m2": 6.43, "asymmetry": 0.4, "Vzz_axis": "along b", "isotope": "67Zn", "quadrupole_coupling_size_MHz": 19.0, "highest_NQR_line_MHz": 5.52}}}, "ground_state": {"method": "r²SCAN", "program": "our DFT code", "energy_above_hull_meV_per_atom": 26, "magnetic_order": "none"}, "notes_on_the_results": {"notes": ["At Sr and Pd, a coarser mesh of k-points may change the gradient by up to a quarter, or by 0.04 × 10²¹ V/m² where it is small."]}, "run_times": {"this_property": ["Our DFT code, r²SCAN single point with electric field gradients, 2 runs (11 atoms): 12 s (500 k-points) and 17 s (960 k-points) on 16 vCPUs (AMD EPYC)."]}}